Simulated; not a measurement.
{"material": "Mo₃Si on ZnTe(110)", "family": "semiconductors under one contact", "design": {"semiconductor": "ZnTe", "face": "(110)", "contact": "Mo3Si"}, "name": "Mo₃Si on ZnTe(110)", "semiconductor": "ZnTe", "semiconductor_face": "(110)", "contact": "Mo3Si", "contact_structure": "A15", "contact_space_group": "Pm-3n", "spin": "none, so any magnetic order is left out", "terminating_element": null, "segregated_element": null, "method": "Periodic cells of alternating semiconductor and contact, each with two interfaces and its own orientation of the contact, which takes the strain. The learned potential PET-MAD chose each cell's endings and arrangement. Our DFT code then relaxed all but the semiconductor's middle in r²SCAN (PAW, 480 eV). A barrier joins r²SCAN's Fermi level to the bulk's HSE06 band edges through the electrostatic potential in that middle, with spin–orbit coupling in the valence edge. It and the interface energy are means of the cell's two interfaces. The interface energy is against the bulk semiconductor and the strained contact, whose strain energy is the learned potential's, at the chemical potentials given, which are in the middle of any range that is left free, and against the pure element for any added atoms. That with no reservoir has each cell at the potentials that favour it least, of those that the two crystals allow. A relaxation has settled once its forces are under 0.12 eV/Å and the next step promises under 0.03 eV, or once they are under 0.35 eV/Å and two steps have gained under 0.03 eV.", "check_against_measurements": {"summary": "The calculated electron barriers were compared with 84 published values, for cleanly laid metals and a few silicides on 16 semiconductors, and their difference between two semiconductors under one contact was 0.42 eV off (root mean square), or 0.38 eV without two partly finished cases. Diamond, SiC, GaN and ZnO were then set aside, as their barriers had been 0.6 to 1.2 eV off in separate checks of changing the contact, and on the other eleven it was 0.30 eV off, against 0.58 eV for predicting none, with barriers that were 0.16 eV too low on average, and nearly 0.4 eV on ZnS, ZnTe and CdTe. The difference between two contacts on one III–V crystal was worse than predicting none, and so was that between two nitrides or other such compounds on Si or Ge. On Ge, counting a later comparison, six of the seven contacts that were calculated under 0.35 eV measure 0.49 to 0.60. The ordered alloys, InAs, GaSb, AlSb, AlP, BP, BAs, BeTe, CdSe, the polar faces of CdS, compound contacts on any of these but Si and Ge, hole barriers, interface energies and the effect of changing the face are unchecked.", "properties": {"electron barrier": {"bar": "missed, with an error in a change of 0.42 eV, against a bar of 0.40 and 1.50 for predicting no change, once two partly finished cases are counted", "least_change_taken_as_resolved": "0.45 eV"}}, "failed": {"a barrier's change between two contacts on one III–V crystal": "an error in a change of 0.22 eV, against a bar of 0.40 and 0.17 for predicting no change", "a barrier's change between two nitrides or other such compounds on Si or Ge": "an error in a change of 0.36 eV, against a bar of 0.40 and 0.26 for predicting no change"}}, "notes": ["with one cell, the barrier is that of the arrangement found, and another search could give a different one", "every interface is clean and at 0 K; the search lets the outer 3 to 4 Å of each crystal mix, which for a reactive metal can take up most or all of the contact, as that may be only 11 Å thick", "the search is short and can miss the lowest arrangement, and the barriers have no image lowering or band bending", "the k-mesh is shifted to leave out the zone's centre, so states at a band's very edge aren't sampled; a negative barrier means that the Fermi level lies in the band, and its size is rough", "VASP supplied the band edges' small steps from the k-mesh to the true extrema, and the spin–orbit shift"], "electron_barrier_eV": 0.98, "hole_barrier_eV": 0.97, "hse06_band_gap_eV": 1.96, "interface_energy_J_per_m2": 1.9, "interface_energy_with_no_reservoir_J_per_m2": 2.25, "values_are": "means over the cells", "cells_without_a_result": 0, "barrier_standard_error_eV": 0.14, "barrier_standard_error_is": "from the difference between a cell's two interfaces", "chemical_potentials_against_the_elements_eV": {"Zn": -0.57, "Te": -0.57, "Mo": -0.22, "Si": -0.66}, "cells": [{"contact_face": "(110)", "contact_strains_percent": [2.2, 2.2], "area_angstrom2": 105.8, "formula": "Mo72Si30Te48Zn47", "electron_barrier_eV": 0.98, "hole_barrier_eV": 0.97, "interface_energy_J_per_m2": 1.9, "rough_electron_barriers_at_the_semiconductors_upper_and_lower_faces_from_the_field_in_its_middle_eV": [0.84, 1.13], "k_mesh": [4, 2, 1], "largest_force_eV_per_angstrom": 0.1, "relaxation_settled": true, "thickest_mixed_layer_angstrom": 0.0, "contact_atoms": 102, "contact_atoms_over_3.6_angstrom_from_the_semiconductors": 77, "structure_from_the_learned_potential": {"lattice_angstrom": [[8.647, 0.0, 0.0], [0.0, 12.229, 0.0], [0.926, -1.347, 40.977]], "species": ["Mo", "Mo", "Mo", "Mo", "Mo", "Mo", "Mo", "Mo", "Mo", "Mo", "Mo", "Mo", "Mo", "Mo", "Mo", "Mo", "Mo", "Mo", "Si", "Si", "Si", "Si", "Si", "Si", "Zn", "Zn", "Te", "Zn", "Te", "Te", "Te", "Te", "Te", "Zn", "Te", "Te", "Zn", "Zn", "Zn", "Zn", "Zn", "Te", "Te", "Zn", "Zn", "Te", "Te", "Te", "Te", "Te", "Te", "Zn", "Zn", "Zn", "Zn", "Te", "Te", "Te", "Te", "Zn", "Zn", "Zn", "Zn", "Te", "Te", "Te", "Te", "Zn", "Zn", "Zn", "Zn", "Te", "Te", "Te", "Te", "Zn", "Zn", "Zn", "Zn", "Te", "Te", "Te", "Te", "Zn", "Zn", "Zn", "Zn", "Te", "Te", "Te", "Te", "Zn", "Zn", "Zn", "Zn", "Te", "Zn", "Zn", "Te", "Te", "Te", "Zn", "Zn", "Zn", "Zn", "Zn", "Te", "Te", "Zn", "Te", "Te", "Te", "Te", "Te", "Te", "Zn", "Zn", "Zn", "Zn", "Si", "Si", "Si", "Si", "Si", "Si", "Mo", "Mo", "Mo", "Mo", "Mo", "Mo", "Mo", "Mo", "Mo", "Mo", "Mo", "Mo", "Mo", "Mo", "Mo", "Mo", "Mo", "Mo", "Si", "Si", "Si", "Si", "Si", "Si", "Mo", "Mo", "Mo", "Mo", "Mo", "Mo", "Mo", "Mo", "Mo", "Mo", "Mo", "Mo", "Mo", "Mo", "Mo", "Mo", "Mo", "Mo", "Si", "Si", "Si", "Si", "Si", "Si", "Mo", "Mo", "Mo", "Mo", "Mo", "Mo", "Mo", "Mo", "Mo", "Mo", "Mo", "Mo", "Mo", "Mo", "Mo", "Mo", "Mo", "Mo", "Si", "Si", "Si", "Si", "Si", "Si"], "cartesian_positions_angstrom": [[6.545, 3.245, -16.181], [3.657, 7.378, -16.152], [3.518, 10.324, -16.145], [6.399, 6.233, -16.133], [0.788, 11.442, -16.121], [0.641, 2.13, -16.112], [7.913, 8.82, -15.343], [0.721, 6.799, -15.334], [6.464, 10.852, -15.326], [5.018, 0.663, -15.32], [3.608, 2.718, -15.3], [2.167, 4.763, -15.246], [7.984, 4.299, -14.411], [4.957, 5.177, -14.374], [7.737, 1.066, -14.369], [5.21, 8.418, -14.381], [1.995, 9.237, -14.365], [2.322, 0.261, -14.338], [0.025, 10.831, -13.843], [5.769, 2.826, -13.83], [4.265, 10.729, -13.807], [3.018, 6.789, -13.801], [1.35, 2.767, -13.796], [7.244, 6.732, -13.794], [0.742, 5.542, -12.577], [4.212, 12.199, -11.894], [1.69, 7.969, -11.858], [0.031, 12.127, -11.81], [5.84, 7.546, -11.802], [6.426, 1.404, -11.669], [2.077, 1.503, -11.568], [0.032, 4.678, -9.916], [4.313, 4.686, -9.89], [6.464, 9.14, -9.749], [4.316, 10.714, -9.703], [8.617, 10.65, -9.672], [6.47, 3.238, -9.654], [2.211, 9.191, -9.558], [2.212, 3.293, -9.426], [4.354, 6.026, -7.634], [8.643, 6.098, -7.62], [6.483, 1.571, -7.581], [6.478, 7.63, -7.579], [4.34, 0.025, -7.532], [8.603, 12.242, -7.531], [2.141, 1.5, -7.528], [2.185, 7.587, -7.523], [0.0, 10.701, -5.405], [0.0, 4.586, -5.405], [4.324, 10.701, -5.405], [4.324, 4.586, -5.405], [2.162, 3.057, -5.405], [2.162, 9.172, -5.405], [6.486, 3.057, -5.405], [6.486, 9.172, -5.405], [2.162, 1.529, -3.243], [2.162, 7.643, -3.243], [6.486, 1.529, -3.243], [6.486, 7.643, -3.243], [4.324, 6.115, -3.243], [4.324, 0.0, -3.243], [0.0, 6.115, -3.243], [0.0, 0.0, -3.243], [4.324, 4.586, -1.081], [4.324, 10.701, -1.081], [0.0, 4.586, -1.081], [0.0, 10.701, -1.081], [6.486, 9.172, -1.081], [6.486, 3.057, -1.081], [2.162, 9.172, -1.081], [2.162, 3.057, -1.081], [6.486, 7.643, 1.081], [6.486, 1.529, 1.081], [2.162, 7.643, 1.081], [2.162, 1.529, 1.081], [0.0, 0.0, 1.081], [0.0, 6.115, 1.081], [4.324, 0.0, 1.081], [4.324, 6.115, 1.081], [0.0, 10.701, 3.243], [0.0, 4.586, 3.243], [4.324, 10.701, 3.243], [4.324, 4.586, 3.243], [2.162, 3.057, 3.243], [2.162, 9.172, 3.243], [6.486, 3.057, 3.243], [6.486, 9.172, 3.243], [2.162, 1.529, 5.405], [2.162, 7.643, 5.405], [6.486, 1.529, 5.405], [6.486, 7.643, 5.405], [4.324, 6.115, 5.405], [4.324, 0.0, 5.405], [0.0, 6.115, 5.405], [0.0, 0.0, 5.405], [4.333, 10.633, 7.538], [6.48, 3.079, 7.537], [2.152, 3.072, 7.542], [0.004, 10.666, 7.552], [4.313, 4.598, 7.554], [8.645, 4.599, 7.578], [6.508, 9.118, 7.595], [2.159, 9.123, 7.596], [8.598, 0.109, 9.57], [4.332, 0.019, 9.585], [4.353, 6.187, 9.635], [2.157, 1.51, 9.681], [6.435, 1.563, 9.702], [0.049, 6.068, 9.766], [6.533, 7.614, 9.832], [2.163, 7.635, 9.852], [4.385, 4.394, 11.689], [8.48, 10.868, 11.741], [0.062, 4.269, 11.797], [4.22, 10.841, 11.82], [2.094, 9.296, 11.926], [6.511, 9.161, 11.978], [2.337, 2.752, 11.983], [6.496, 2.802, 12.067], [6.627, 1.264, 13.952], [2.394, 1.344, 13.971], [3.725, 5.53, 13.996], [8.098, 5.584, 14.015], [0.879, 9.42, 14.078], [5.302, 9.474, 14.109], [4.362, 11.925, 14.507], [7.614, 11.156, 14.524], [4.665, 3.002, 14.54], [1.455, 3.818, 14.562], [7.297, 7.922, 14.603], [1.733, 7.046, 14.617], [0.19, 1.352, 15.494], [5.961, 5.436, 15.512], [1.642, 11.55, 15.511], [7.392, 3.394, 15.508], [4.512, 7.462, 15.522], [3.069, 9.506, 15.531], [3.154, 1.93, 16.283], [2.997, 4.848, 16.3], [5.886, 0.813, 16.3], [0.276, 5.983, 16.352], [6.048, 10.105, 16.36], [0.107, 8.961, 16.386], [5.232, 3.397, 17.144], [8.123, 11.568, 17.158], [2.359, 7.47, 17.167], [0.914, 3.387, 17.148], [3.81, 11.569, 17.144], [6.674, 7.475, 17.165], [7.394, 1.873, 18.004], [1.642, 10.028, 18.026], [4.512, 5.94, 18.013], [7.393, 4.915, 18.019], [1.636, 0.852, 18.006], [4.514, 9.017, 18.019], [4.518, 1.364, 18.881], [7.398, 9.52, 18.898], [1.634, 5.433, 18.883], [5.959, 11.562, 18.894], [0.191, 7.476, 18.894], [3.075, 3.397, 18.878], [0.191, 2.885, 19.722], [3.077, 11.049, 19.723], [5.949, 6.96, 19.722], [5.955, 3.907, 19.725], [0.2, 12.07, 19.722], [3.076, 7.988, 19.726], [2.36, 1.368, 20.584], [5.238, 9.521, 20.584], [8.119, 5.438, 20.583], [6.682, 1.37, 20.585], [0.917, 9.521, 20.589], [3.795, 5.436, 20.588], [4.514, 12.067, 21.443], [7.398, 7.988, 21.445], [1.636, 3.904, 21.447], [4.512, 2.886, 21.452], [7.401, 11.051, 21.444], [1.633, 6.965, 21.446], [1.64, 11.559, 22.287], [4.512, 7.478, 22.278], [7.4, 3.4, 22.288], [3.079, 9.521, 22.276], [5.958, 5.437, 22.289], [0.199, 1.364, 22.288], [5.953, 0.844, 23.154], [0.192, 9.01, 23.149], [3.07, 4.926, 23.166], [3.08, 1.874, 23.171], [5.954, 10.034, 23.15], [0.197, 5.944, 23.146], [8.124, 11.55, 24.018], [2.356, 7.5, 24.009], [5.236, 3.41, 24.028], [3.794, 11.564, 24.025], [6.676, 7.485, 23.989], [0.93, 3.399, 24.029]]}, "structure_relaxed_in_r2scan": {"lattice_angstrom": [[8.647, 0.0, 0.0], [0.0, 12.229, 0.0], [0.926, -1.345, 40.97]], "species": ["Mo", "Mo", "Mo", "Mo", "Mo", "Mo", "Mo", "Mo", "Mo", "Mo", "Mo", "Mo", "Mo", "Mo", "Mo", "Mo", "Mo", "Mo", "Si", "Si", "Si", "Si", "Si", "Si", "Zn", "Zn", "Te", "Zn", "Te", "Te", "Te", "Te", "Te", "Zn", "Te", "Te", "Zn", "Zn", "Zn", "Zn", "Zn", "Te", "Te", "Zn", "Zn", "Te", "Te", "Te", "Te", "Te", "Te", "Zn", "Zn", "Zn", "Zn", "Te", "Te", "Te", "Te", "Zn", "Zn", "Zn", "Zn", "Te", "Te", "Te", "Te", "Zn", "Zn", "Zn", "Zn", "Te", "Te", "Te", "Te", "Zn", "Zn", "Zn", "Zn", "Te", "Te", "Te", "Te", "Zn", "Zn", "Zn", "Zn", "Te", "Te", "Te", "Te", "Zn", "Zn", "Zn", "Zn", "Te", "Zn", "Zn", "Te", "Te", "Te", "Zn", "Zn", "Zn", "Zn", "Zn", "Te", "Te", "Zn", "Te", "Te", "Te", "Te", "Te", "Te", "Zn", "Zn", "Zn", "Zn", "Si", "Si", "Si", "Si", "Si", "Si", "Mo", "Mo", "Mo", "Mo", "Mo", "Mo", "Mo", "Mo", "Mo", "Mo", "Mo", "Mo", "Mo", "Mo", "Mo", "Mo", "Mo", "Mo", "Si", "Si", "Si", "Si", "Si", "Si", "Mo", "Mo", "Mo", "Mo", "Mo", "Mo", "Mo", "Mo", "Mo", "Mo", "Mo", "Mo", "Mo", "Mo", "Mo", "Mo", "Mo", "Mo", "Si", "Si", "Si", "Si", "Si", "Si", "Mo", "Mo", "Mo", "Mo", "Mo", "Mo", "Mo", "Mo", "Mo", "Mo", "Mo", "Mo", "Mo", "Mo", "Mo", "Mo", "Mo", "Mo", "Si", "Si", "Si", "Si", "Si", "Si"], "cartesian_positions_angstrom": [[6.561, 3.257, -16.211], [3.663, 7.376, -16.152], [3.514, 10.321, -16.134], [6.396, 6.225, -16.136], [0.806, 11.436, -16.119], [0.651, 2.148, -16.111], [7.912, 8.815, -15.382], [0.721, 6.8, -15.378], [6.47, 10.861, -15.354], [5.035, 0.671, -15.36], [3.626, 2.725, -15.324], [2.17, 4.765, -15.309], [7.986, 4.307, -14.46], [4.956, 5.175, -14.4], [7.748, 1.055, -14.379], [5.233, 8.448, -14.416], [1.951, 9.209, -14.386], [2.356, 0.292, -14.329], [0.014, 10.815, -13.86], [5.805, 2.804, -13.841], [4.277, 10.739, -13.822], [2.964, 6.762, -13.83], [1.378, 2.807, -13.802], [7.26, 6.738, -13.81], [0.651, 5.536, -12.555], [4.191, 12.191, -11.912], [1.74, 7.914, -11.843], [0.007, 12.131, -11.847], [5.868, 7.524, -11.82], [6.395, 1.441, -11.664], [2.064, 1.531, -11.596], [0.022, 4.671, -9.865], [4.302, 4.681, -9.876], [6.471, 9.146, -9.776], [4.311, 10.716, -9.699], [8.627, 10.65, -9.686], [6.465, 3.254, -9.628], [2.219, 9.183, -9.562], [2.198, 3.307, -9.382], [4.356, 6.032, -7.641], [8.636, 6.104, -7.62], [6.479, 1.563, -7.57], [6.476, 7.638, -7.577], [4.338, 0.023, -7.545], [8.596, 12.235, -7.553], [2.139, 1.488, -7.517], [2.182, 7.587, -7.51], [0.0, 10.701, -5.405], [0.0, 4.586, -5.405], [4.324, 10.701, -5.405], [4.324, 4.586, -5.405], [2.162, 3.057, -5.405], [2.162, 9.172, -5.405], [6.486, 3.057, -5.405], [6.486, 9.172, -5.405], [2.162, 1.529, -3.243], [2.162, 7.643, -3.243], [6.486, 1.529, -3.243], [6.486, 7.643, -3.243], [4.324, 6.115, -3.243], [4.324, 0.0, -3.243], [0.0, 6.115, -3.243], [0.0, 0.0, -3.243], [4.324, 4.586, -1.081], [4.324, 10.701, -1.081], [0.0, 4.586, -1.081], [0.0, 10.701, -1.081], [6.486, 9.172, -1.081], [6.486, 3.057, -1.081], [2.162, 9.172, -1.081], [2.162, 3.057, -1.081], [6.486, 7.643, 1.081], [6.486, 1.529, 1.081], [2.162, 7.643, 1.081], [2.162, 1.529, 1.081], [0.0, 0.0, 1.081], [0.0, 6.115, 1.081], [4.324, 0.0, 1.081], [4.324, 6.115, 1.081], [0.0, 10.701, 3.243], [0.0, 4.586, 3.243], [4.324, 10.701, 3.243], [4.324, 4.586, 3.243], [2.162, 3.057, 3.243], [2.162, 9.172, 3.243], [6.486, 3.057, 3.243], [6.486, 9.172, 3.243], [2.162, 1.529, 5.405], [2.162, 7.643, 5.405], [6.486, 1.529, 5.405], [6.486, 7.643, 5.405], [4.324, 6.115, 5.405], [4.324, 0.0, 5.405], [0.0, 6.115, 5.405], [0.0, 0.0, 5.405], [4.328, 10.637, 7.534], [6.462, 3.094, 7.539], [2.138, 3.075, 7.554], [-0.002, 10.675, 7.553], [4.296, 4.602, 7.555], [8.634, 4.597, 7.568], [6.506, 9.125, 7.606], [2.154, 9.13, 7.6], [8.549, 0.12, 9.586], [4.29, 0.006, 9.605], [4.34, 6.204, 9.636], [2.126, 1.512, 9.677], [6.389, 1.571, 9.675], [0.043, 6.071, 9.763], [6.527, 7.601, 9.811], [2.151, 7.644, 9.831], [4.377, 4.397, 11.737], [8.434, 10.877, 11.734], [0.031, 4.281, 11.806], [4.225, 10.798, 11.805], [2.029, 9.294, 11.931], [6.556, 9.042, 12.048], [2.308, 2.731, 12.014], [6.476, 2.758, 12.082], [6.655, 1.269, 13.978], [2.396, 1.324, 14.003], [3.745, 5.553, 14.017], [8.116, 5.591, 14.005], [0.891, 9.428, 14.088], [5.294, 9.477, 14.114], [4.329, 11.882, 14.499], [7.641, 11.164, 14.541], [4.684, 3.024, 14.519], [1.474, 3.806, 14.568], [7.295, 7.928, 14.628], [1.762, 7.074, 14.656], [0.197, 1.364, 15.516], [5.975, 5.449, 15.53], [1.636, 11.547, 15.553], [7.406, 3.411, 15.533], [4.523, 7.482, 15.57], [3.086, 9.529, 15.584], [3.174, 1.92, 16.283], [3.003, 4.857, 16.31], [5.883, 0.814, 16.288], [0.286, 6.004, 16.357], [6.058, 10.108, 16.367], [0.11, 8.969, 16.404], [5.216, 3.398, 17.143], [8.104, 11.564, 17.185], [2.351, 7.471, 17.196], [0.944, 3.402, 17.148], [3.84, 11.586, 17.171], [6.686, 7.496, 17.188], [7.389, 1.87, 18.012], [1.646, 10.029, 18.057], [4.519, 5.938, 18.035], [7.4, 4.932, 18.025], [1.654, 0.869, 18.022], [4.53, 9.035, 18.055], [4.525, 1.376, 18.891], [7.398, 9.521, 18.918], [1.641, 5.439, 18.887], [5.972, 11.57, 18.916], [0.201, 7.481, 18.903], [3.079, 3.406, 18.885], [0.199, 2.9, 19.698], [3.081, 11.059, 19.726], [5.957, 6.976, 19.712], [5.969, 3.904, 19.706], [0.199, 12.07, 19.709], [3.082, 7.991, 19.725], [2.359, 1.373, 20.574], [5.248, 9.519, 20.59], [8.123, 5.443, 20.572], [6.694, 1.376, 20.579], [0.915, 9.521, 20.589], [3.8, 5.441, 20.574], [4.525, 12.067, 21.441], [7.399, 7.989, 21.453], [1.645, 3.906, 21.443], [4.52, 2.896, 21.443], [7.407, 11.062, 21.454], [1.631, 6.976, 21.448], [1.645, 11.571, 22.26], [4.514, 7.478, 22.259], [7.408, 3.412, 22.258], [3.084, 9.529, 22.26], [5.96, 5.44, 22.272], [0.206, 1.368, 22.267], [5.957, 0.861, 23.126], [0.207, 9.034, 23.131], [3.086, 4.946, 23.114], [3.085, 1.872, 23.133], [5.951, 10.035, 23.131], [0.193, 5.94, 23.118], [8.161, 11.564, 23.998], [2.379, 7.514, 23.982], [5.251, 3.42, 23.994], [3.772, 11.564, 24.011], [6.658, 7.479, 23.961], [0.933, 3.403, 23.985]]}}], "notes_on_the_results": {"notes": ["the search could add or remove atoms at the chemical potentials given, as if from a reservoir, and the interface energy includes what that gained; had the two crystals been their only source, with pure elements left over, the same cells would give 2.25 J/m², or less if those elements reacted in turn", "the calculated gap is 0.2 to 0.4 eV narrower than the measured one"]}, "run_times": ["structure search with the learned potential PET-MAD (197 atoms): 1,354 s on 16 vCPUs (AMD EPYC).", "r²SCAN relaxation in our DFT code (197 atoms): 208 s on 60 vCPUs (Intel Xeon).", "r²SCAN single point in our DFT code (197 atoms): 529 s on 60 vCPUs (Intel Xeon)."]}